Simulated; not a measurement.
{"material": "β-Al₁.₂₅In₀.₅Ga₀.₂₅O₃/β-Al₀.₅Ga₁.₅O₃ on β-Al₀.₅Ga₁.₅O₃(−201)", "family": "junctions of β-Ga₂O₃'s alloys", "design": {"substrate": "beta-Al0.5Ga1.5O3", "face": "-201", "first": "beta-Al1.25In0.5Ga0.25O3", "second": "beta-Al0.5Ga1.5O3"}, "junction": "β-Al₁.₂₅In₀.₅Ga₀.₂₅O₃/β-Al₀.₅Ga₁.₅O₃ on β-Al₀.₅Ga₁.₅O₃(−201)", "structure": "β-gallia", "substrate": "β-Al₀.₅Ga₁.₅O₃", "face": "(−201)", "method": {"program": "dft", "version": "0.2.0 for most permittivities and relaxations of superlattices", "settings": "PAW at 520 eV. Each layer is relaxed in r²SCAN as a strained bulk crystal. Its band edges are those of a dielectric-dependent hybrid, which is PBE0 with its share of exact exchange set once to the inverse of the layer's electronic permittivity in r²SCAN. r²SCAN adds the shifts from a finer k-mesh and from spin–orbit coupling. The potentials at the atoms of an r²SCAN superlattice line up the two layers, whose middles are held while the interfaces relax, and the barriers are the mean of its two interfaces'."}, "check_against_measurements": {"summary": "The barrier for electrons was compared with 10 measured junctions of β-(Al,Ga)₂O₃ on β-Ga₂O₃ (Bhuiyan et al., 2020, 2021 and 2023; Wakabayashi et al., 2018), each a valence offset from photoemission plus measured gaps, with up to 52% Al, which was rounded to eighths. Its mean error was 0.07 eV in a value and 0.12 eV in a change between two junctions, but nine of the ten come from one laboratory and are uncertain by 0.15 to 0.2 eV, and four are on (100), which isn't offered here since its calculated value depends by up to 0.2 eV on where the alloy's cell is cut. The barrier for holes, on which the type of alignment rests, failed its check, and the face's effect, alloys with In or more Al, other substrates and the gaps are unchecked.", "properties": {"barrier for electrons": {"bar": "met", "least_change_taken_as_resolved": "0.2 eV"}}, "failed": {"barrier for holes": "an error in a change of 0.133 eV, against a bar of 0.06 and 0.125 for predicting no change"}}, "warnings": "An alloy is one small ordered cell, the interfaces are undoped, and the atoms don't vibrate. Whether a layer could be grown, or would relax its strain, separate or take another structure, is untested.", "definitions": "The barrier for electrons is the second layer's conduction edge less the first's, and that for holes is the first's valence edge less the second's. Of the four methods, the last is the result, and the only one that the check against measurements speaks of. The substrate only sets the lattice in the plane. Strain is positive under tension, against a lattice that in an alloy is interpolated linearly between calculated ones.", "barriers_from_the_first_layer_into_the_second_eV": {"r²SCAN": {"electrons": -0.207, "holes": 0.333}, "HSE06": {"electrons": -0.127, "holes": 0.314}, "dielectric-dependent hybrid": {"electrons": -0.185, "holes": 0.175}, "that hybrid with spin–orbit coupling": {"electrons": -0.185, "holes": 0.174}}, "calculated_alignment": "staggered (type II)", "layers": [{"material": "β-Al₁.₂₅In₀.₅Ga₀.₂₅O₃", "is_an_ordered_model_of_an_alloy": true, "strains_along_the_cell_vectors_in_the_plane_percent": [-2.1, -1.47], "principal_strains_in_the_plane_percent": [-2.1, -1.47], "strain_along_the_growth_percent": 1.92, "mean_bonds_A": {"In–O": 2.125, "Al–O": 1.959, "Al–O in tetrahedra": 1.777, "Ga–O in tetrahedra": 1.817}, "electronic_permittivity_r2scan": 3.33, "share_of_exact_exchange": 0.301, "orbitals_of_the_edges_r2scan": {"valence": {"O 2s": 0.005, "O 2p": 0.97, "Al 3p": 0.018}, "conduction": {"O 2s": 0.27, "O 2p": 0.126, "In 5s": 0.263, "In 5p": 0.027, "Al 3s": 0.165, "Al 3p": 0.009, "Ga 4s": 0.138}}, "gap_eV": {"r²SCAN": 3.243, "HSE06": 4.316, "dielectric-dependent hybrid": 5.563, "that hybrid with spin–orbit coupling": 5.565}, "structure_before_relaxing_A": {"symbols": ["O", "O", "O", "O", "O", "O", "O", "O", "O", "O", "O", "O", "In", "Al", "In", "Al", "Al", "Al", "Al", "Ga"], "cell": [[14.598322, 0.0, 0.0], [0.0, 3.007, 0.0], [3.465298, 0.0, 4.724382]], "positions": [[3.277479, 0.0, 1.025191], [10.57664, 1.5035, 1.025191], [12.951964, 0.0, 1.039364], [5.652803, 1.5035, 1.039364], [8.159072, 0.0, 1.251961], [15.458233, 1.5035, 1.251961], [9.904548, 0.0, 3.472421], [2.605387, 1.5035, 3.472421], [5.111655, 0.0, 3.685018], [12.410816, 1.5035, 3.685018], [14.78614, 0.0, 3.699191], [7.486979, 1.5035, 3.699191], [4.984221, 0.0, 0.028346], [12.283382, 1.5035, 0.028346], [13.079398, 0.0, 4.696036], [5.780237, 1.5035, 4.696036], [14.618613, 0.0, 1.818887], [7.319452, 1.5035, 1.818887], [3.445007, 0.0, 2.905495], [10.744168, 1.5035, 2.905495]]}, "structure_after_relaxing_A": {"symbols": ["O", "O", "O", "O", "O", "O", "O", "O", "O", "O", "O", "O", "In", "Al", "In", "Al", "Al", "Al", "Al", "Ga"], "cell": [[14.598322, 0.0, 0.0], [0.0, 3.007, 0.0], [3.401957, 0.0, 4.763313]], "positions": [[3.071902, -0.0, 1.136828], [10.79012, 1.5035, 0.985618], [13.087812, 0.0, 0.895003], [5.654953, 1.5035, 1.266776], [8.018403, -0.0, 1.417794], [15.369215, 1.5035, 1.2921], [9.941742, -0.0, 3.422385], [2.626564, 1.5035, 3.459428], [4.901462, 0.0, 3.85737], [12.442127, 1.5035, 3.47725], [14.92744, 0.0, 3.622488], [7.203941, 1.5035, 3.730738], [4.926776, -0.0, 0.045524], [12.4547, 1.5035, -0.081845], [13.048687, 0.0, 4.751364], [5.535711, 1.5035, 4.818859], [14.613892, 0.0, 1.824163], [7.231087, 1.5035, 1.961071], [3.372935, 0.0, 2.938072], [10.783318, 1.5035, 2.812145]]}}, {"material": "β-Al₀.₅Ga₁.₅O₃", "is_an_ordered_model_of_an_alloy": true, "strains_along_the_cell_vectors_in_the_plane_percent": [0.0, 0.0], "principal_strains_in_the_plane_percent": [0.0, 0.0], "strain_along_the_growth_percent": -0.04, "mean_bonds_A": {"Al–O": 1.941, "Ga–O": 1.99, "Ga–O in tetrahedra": 1.843}, "electronic_permittivity_r2scan": 3.56, "share_of_exact_exchange": 0.281, "orbitals_of_the_edges_r2scan": {"valence": {"O 2p": 0.984, "Ga 3d": 0.011}, "conduction": {"O 2s": 0.307, "O 2p": 0.046, "Al 3s": 0.075, "Ga 4s": 0.559, "Ga 4p": 0.012}}, "gap_eV": {"r²SCAN": 3.37, "HSE06": 4.502, "dielectric-dependent hybrid": 5.553, "that hybrid with spin–orbit coupling": 5.554}, "structure_before_relaxing_A": {"symbols": ["O", "O", "O", "O", "O", "O", "O", "O", "O", "O", "O", "O", "Al", "Ga", "Al", "Ga", "Ga", "Ga", "Ga", "Ga"], "cell": [[14.598322, 0.0, 0.0], [0.0, 3.007, 0.0], [3.398324, 0.0, 4.651937]], "positions": [[3.262946, 0.0, 1.00947], [10.562107, 1.5035, 1.00947], [12.93723, 0.0, 1.023426], [5.638069, 1.5035, 1.023426], [8.141324, 0.0, 1.232763], [15.440485, 1.5035, 1.232763], [9.855323, 0.0, 3.419173], [2.556162, 1.5035, 3.419173], [5.059416, 0.0, 3.62851], [12.358577, 1.5035, 3.62851], [14.7337, 0.0, 3.642466], [7.434539, 1.5035, 3.642466], [4.983819, 0.0, 0.027912], [12.28298, 1.5035, 0.027912], [13.012827, 0.0, 4.624025], [5.713666, 1.5035, 4.624025], [14.592828, 0.0, 1.790996], [7.293667, 1.5035, 1.790996], [3.403818, 0.0, 2.860941], [10.702979, 1.5035, 2.860941]]}, "structure_after_relaxing_A": {"symbols": ["O", "O", "O", "O", "O", "O", "O", "O", "O", "O", "O", "O", "Al", "Ga", "Al", "Ga", "Ga", "Ga", "Ga", "Ga"], "cell": [[14.598322, 0.0, 0.0], [0.0, 3.007, 0.0], [3.409314, 0.0, 4.650172]], "positions": [[3.338374, 0.0, 0.98453], [10.512331, 1.5035, 1.007306], [12.917642, -0.0, 1.042019], [5.651701, 1.5035, 0.962062], [8.175895, 0.0, 1.195284], [15.456874, 1.5035, 1.225825], [9.831742, -0.0, 3.454888], [2.550763, 1.5035, 3.424346], [5.089994, 0.0, 3.608153], [12.355935, 1.5035, 3.68811], [14.669262, -0.0, 3.665642], [7.495305, 1.5035, 3.642866], [5.008278, 0.0, 0.000463], [12.252828, 1.5035, 0.022596], [12.999359, -0.0, 4.649708], [5.754809, 1.5035, 4.627576], [14.579031, -0.0, 1.806134], [7.297231, 1.5035, 1.777911], [3.428606, 0.0, 2.844038], [10.710405, 1.5035, 2.872261]]}}], "superlattice": {"thicknesses_A": {"β-Al₀.₅Ga₁.₅O₃": 14.0, "β-Al₁.₂₅In₀.₅Ga₀.₂₅O₃": 14.3}, "atoms_held": [1, 4, 7, 10, 13, 16, 19, 22, 25, 28, 31, 34, 37, 40, 43, 46, 49, 52, 55, 58, 61, 64, 67, 70, 73, 76, 79, 82, 85, 88, 91, 94, 97, 100, 103, 106, 109, 112, 115, 118], "structure_before_relaxing_A": {"symbols": ["O", "O", "O", "O", "O", "O", "O", "O", "O", "O", "O", "O", "O", "O", "O", "O", "O", "O", "O", "O", "O", "O", "O", "O", "O", "O", "O", "O", "O", "O", "O", "O", "O", "O", "O", "O", "Al", "Al", "Al", "Ga", "Ga", "Ga", "Al", "Al", "Al", "Ga", "Ga", "Ga", "Ga", "Ga", "Ga", "Ga", "Ga", "Ga", "Ga", "Ga", "Ga", "Ga", "Ga", "Ga", "O", "O", "O", "O", "O", "O", "O", "O", "O", "O", "O", "O", "O", "O", "O", "O", "O", "O", "O", "O", "O", "O", "O", "O", "O", "O", "O", "O", "O", "O", "O", "O", "O", "O", "O", "O", "In", "In", "In", "Al", "Al", "Al", "In", "In", "In", "Al", "Al", "Al", "Al", "Al", "Al", "Al", "Al", "Al", "Al", "Al", "Al", "Ga", "Ga", "Ga"], "cell": [[14.598322, 0.0, 0.0], [0.0, 3.007, 0.0], [5.835491, 0.0, 28.240455]], "positions": [[3.338374, 0.0, 0.98453], [6.747688, 0.0, 5.634702], [10.157002, 0.0, 10.284874], [10.512331, 1.5035, 1.007306], [13.921645, 1.5035, 5.657478], [2.732637, 1.5035, 10.30765], [12.917642, 0.0, 1.042019], [1.728634, 0.0, 5.692191], [5.137948, 0.0, 10.342363], [5.651701, 1.5035, 0.962062], [9.061015, 1.5035, 5.612234], [12.470329, 1.5035, 10.262406], [8.175895, 0.0, 1.195284], [11.585209, 0.0, 5.845456], [14.994523, 0.0, 10.495628], [0.858552, 1.5035, 1.225825], [4.267866, 1.5035, 5.875997], [7.67718, 1.5035, 10.526169], [9.831742, 0.0, 3.454888], [13.241056, 0.0, 8.10506], [16.65037, 0.0, 12.755232], [2.550763, 1.5035, 3.424346], [5.960077, 1.5035, 8.074518], [9.369391, 1.5035, 12.72469], [5.089994, 0.0, 3.608153], [8.499308, 0.0, 8.258325], [11.908622, 0.0, 12.908497], [12.355935, 1.5035, 3.68811], [15.765249, 1.5035, 8.338282], [4.576241, 1.5035, 12.988454], [14.669262, 0.0, 3.665642], [3.480254, 0.0, 8.315814], [6.889568, 0.0, 12.965986], [7.495305, 1.5035, 3.642866], [10.904619, 1.5035, 8.293038], [14.313933, 1.5035, 12.94321], [5.008278, 0.0, 0.000463], [8.417592, 0.0, 4.650635], [11.826906, 0.0, 9.300807], [12.252828, 1.5035, 0.022596], [1.06382, 1.5035, 4.672768], [4.473134, 1.5035, 9.32294], [12.999359, 0.0, 4.649708], [16.408673, 0.0, 9.29988], [5.219665, 0.0, 13.950052], [5.754809, 1.5035, 4.627576], [9.164123, 1.5035, 9.277748], [12.573437, 1.5035, 13.92792], [14.579031, 0.0, 1.806134], [3.390023, 0.0, 6.456306], [6.799337, 0.0, 11.106478], [7.297231, 1.5035, 1.777911], [10.706545, 1.5035, 6.428083], [14.115859, 1.5035, 11.078255], [3.428606, 0.0, 2.844038], [6.83792, 0.0, 7.49421], [10.247234, 0.0, 12.144382], [10.710405, 1.5035, 2.872261], [14.119719, 1.5035, 7.522433], [2.930711, 1.5035, 12.172605], [13.299844, 0.0, 15.087344], [16.701801, 0.0, 19.850657], [5.505436, 0.0, 24.61397], [6.41974, 1.5035, 14.936134], [9.821697, 1.5035, 19.699447], [13.223654, 1.5035, 24.46276], [8.717432, 0.0, 14.845519], [12.119389, 0.0, 19.608832], [15.521346, 0.0, 24.372145], [15.882895, 1.5035, 15.217292], [4.68653, 1.5035, 19.980605], [8.088487, 1.5035, 24.743918], [3.648023, 0.0, 15.36831], [7.04998, 0.0, 20.131623], [10.451937, 0.0, 24.894936], [10.998835, 1.5035, 15.242616], [14.400792, 1.5035, 20.005929], [17.802749, 1.5035, 24.769242], [5.571362, 0.0, 17.372901], [8.973319, 0.0, 22.136214], [12.375276, 0.0, 26.899527], [12.854506, 1.5035, 17.409944], [16.256463, 1.5035, 22.173257], [19.65842, 1.5035, 26.93657], [15.129404, 0.0, 17.807886], [18.531361, 0.0, 22.571199], [7.334996, 0.0, 27.334512], [8.071747, 1.5035, 17.427766], [11.473704, 1.5035, 22.191079], [14.875661, 1.5035, 26.954392], [10.55706, 0.0, 17.573004], [13.959017, 0.0, 22.336317], [17.360974, 0.0, 27.09963], [17.431883, 1.5035, 17.681254], [6.235518, 1.5035, 22.444567], [9.637475, 1.5035, 27.20788], [15.154718, 0.0, 13.99604], [3.958353, 0.0, 18.759353], [7.36031, 0.0, 23.522666], [8.08432, 1.5035, 13.868671], [11.486277, 1.5035, 18.631984], [14.888234, 1.5035, 23.395297], [8.678307, 0.0, 18.70188], [12.080264, 0.0, 23.465193], [15.482221, 0.0, 28.228506], [15.763653, 1.5035, 18.769375], [19.16561, 1.5035, 23.532688], [2.133754, 1.5035, 0.055546], [10.243512, 0.0, 15.774679], [13.645469, 0.0, 20.537992], [17.047426, 0.0, 25.301305], [17.459029, 1.5035, 15.911587], [6.262664, 1.5035, 20.6749], [9.664621, 1.5035, 25.438213], [13.600877, 0.0, 16.888588], [17.002834, 0.0, 21.651901], [5.806469, 0.0, 26.415214], [6.412938, 1.5035, 16.762661], [9.814895, 1.5035, 21.525974], [13.216852, 1.5035, 26.289287]]}, "structure_after_relaxing_A": {"symbols": ["O", "O", "O", "O", "O", "O", "O", "O", "O", "O", "O", "O", "O", "O", "O", "O", "O", "O", "O", "O", "O", "O", "O", "O", "O", "O", "O", "O", "O", "O", "O", "O", "O", "O", "O", "O", "Al", "Al", "Al", "Ga", "Ga", "Ga", "Al", "Al", "Al", "Ga", "Ga", "Ga", "Ga", "Ga", "Ga", "Ga", "Ga", "Ga", "Ga", "Ga", "Ga", "Ga", "Ga", "Ga", "O", "O", "O", "O", "O", "O", "O", "O", "O", "O", "O", "O", "O", "O", "O", "O", "O", "O", "O", "O", "O", "O", "O", "O", "O", "O", "O", "O", "O", "O", "O", "O", "O", "O", "O", "O", "In", "In", "In", "Al", "Al", "Al", "In", "In", "In", "Al", "Al", "Al", "Al", "Al", "Al", "Al", "Al", "Al", "Al", "Al", "Al", "Ga", "Ga", "Ga"], "cell": [[14.598322, 0.0, 0.0], [0.0, 3.007, 0.0], [5.835491, 0.0, 28.240455]], "positions": [[3.228159, -0.0, 0.925157], [6.747688, 0.0, 5.634702], [10.147403, -0.0, 10.298174], [10.706608, 1.5035, 1.050005], [13.921645, 1.5035, 5.657478], [2.748512, 1.5035, 10.264792], [13.027149, 0.0, 0.929563], [1.728634, 0.0, 5.692191], [5.128458, -0.0, 10.379138], [5.507985, 1.5035, 0.926179], [9.061015, 1.5035, 5.612234], [12.454466, 1.5035, 10.25257], [7.939864, -0.0, 1.263616], [11.585209, 0.0, 5.845456], [14.998818, 0.0, 10.518864], [0.92813, 1.5035, 1.220066], [4.267866, 1.5035, 5.875997], [7.652507, 1.5035, 10.505494], [9.820837, -0.0, 3.430328], [13.241056, 0.0, 8.10506], [16.847092, 0.0, 12.665397], [2.572632, 1.5035, 3.433463], [5.960077, 1.5035, 8.074518], [9.289308, 1.5035, 12.718662], [5.093524, 0.0, 3.566058], [8.499308, 0.0, 8.258325], [11.797124, -0.0, 13.025373], [12.375916, 1.5035, 3.705424], [15.765249, 1.5035, 8.338282], [4.657658, 1.5035, 13.040213], [14.680043, 0.0, 3.652859], [3.480254, 0.0, 8.315814], [6.965482, 0.0, 13.003034], [7.47367, 1.5035, 3.676715], [10.904619, 1.5035, 8.293038], [14.127087, 1.5035, 12.926777], [4.880011, -0.0, -0.033338], [8.417592, 0.0, 4.650635], [11.814106, -0.0, 9.301575], [12.39384, 1.5035, -0.112265], [1.06382, 1.5035, 4.672768], [4.484713, 1.5035, 9.311663], [13.01741, 0.0, 4.655758], [16.408673, 0.0, 9.29988], [5.289988, 0.0, 13.982668], [5.740099, 1.5035, 4.636789], [9.164123, 1.5035, 9.277748], [12.428983, 1.5035, 14.068213], [14.638152, 0.0, 1.77708], [3.390023, 0.0, 6.456306], [6.811686, 0.0, 11.147013], [7.088954, 1.5035, 1.851001], [10.706545, 1.5035, 6.428083], [14.088397, 1.5035, 11.067912], [3.411648, -0.0, 2.786375], [6.83792, 0.0, 7.49421], [10.18779, -0.0, 12.173794], [10.741024, 1.5035, 2.905378], [14.119719, 1.5035, 7.522433], [3.094485, 1.5035, 12.092595], [13.385626, 0.0, 15.142733], [16.701801, 0.0, 19.850657], [5.503663, -0.0, 24.596085], [6.236845, 1.5035, 14.924089], [9.821697, 1.5035, 19.699447], [13.179757, 1.5035, 24.525691], [8.610707, -0.0, 14.934806], [12.119389, 0.0, 19.608832], [15.510036, -0.0, 24.35363], [16.035808, 1.5035, 15.200988], [4.68653, 1.5035, 19.980605], [8.079642, 1.5035, 24.76255], [3.872211, 0.0, 15.296075], [7.04998, 0.0, 20.131623], [10.42317, -0.0, 24.841408], [10.922249, 1.5035, 15.267934], [14.400792, 1.5035, 20.005929], [17.802305, 1.5035, 24.767671], [5.621429, 0.0, 17.440793], [8.973319, 0.0, 22.136214], [12.145992, -0.0, 26.971825], [12.857666, 1.5035, 17.419278], [16.256463, 1.5035, 22.173257], [19.717742, 1.5035, 26.917108], [15.148986, 0.0, 17.826049], [18.531361, 0.0, 22.571199], [7.41835, 0.0, 27.239094], [8.079726, 1.5035, 17.399875], [11.473704, 1.5035, 22.191079], [14.737258, 1.5035, 26.975563], [10.556031, -0.0, 17.591306], [13.959017, 0.0, 22.336317], [17.283891, -0.0, 27.059026], [17.48738, 1.5035, 17.627627], [6.235518, 1.5035, 22.444567], [9.786929, 1.5035, 27.203753], [15.247124, 0.0, 14.011773], [3.958353, 0.0, 18.759353], [7.372085, 0.0, 23.518314], [7.943198, 1.5035, 13.992879], [11.486277, 1.5035, 18.631984], [14.870837, 1.5035, 23.401361], [8.660373, -0.0, 18.701134], [12.080264, 0.0, 23.465193], [15.432179, -0.0, 28.22398], [15.782961, 1.5035, 18.768837], [19.16561, 1.5035, 23.532688], [2.259219, 1.5035, -0.074949], [10.173174, -0.0, 15.819446], [13.645469, 0.0, 20.537992], [17.027963, -0.0, 25.258921], [17.642306, 1.5035, 15.83641], [6.262664, 1.5035, 20.6749], [9.681295, 1.5035, 25.426343], [13.622081, 0.0, 16.938146], [17.002834, 0.0, 21.651901], [5.856094, 0.0, 26.374003], [6.39454, 1.5035, 16.751999], [9.814895, 1.5035, 21.525974], [13.042181, 1.5035, 26.382763]]}}, "run_times": ["r²SCAN relaxation of a strained layer in the DFT code, 2 runs (20 atoms): 19 to 37 s each on 16 vCPUs (AMD EPYC).", "r²SCAN bands and permittivity of a strained layer in the DFT code, 2 runs (20 atoms): 104 to 122 s each on 16 vCPUs (Intel Xeon).", "r²SCAN, HSE06, dielectric-dependent hybrid and spin–orbit levels of a strained layer in the DFT code, 2 runs (20 atoms): 35 to 51 s each on 16 vCPUs (AMD EPYC).", "r²SCAN relaxation of the superlattice (120 atoms): 98 s on 16 vCPUs (Intel Xeon)."]}